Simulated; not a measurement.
{"formula": "SrMg2Ge2", "space_group": "I4/mmm", "property": "electric field gradients and quadrupole couplings", "method": {"name": "r²SCAN", "program": "dft", "known_error": "In our tests on 74 crystals, 83 quadrupole couplings of various elements lay typically 10% from the measured ones, and within 25% four times in five, though small ones can be far off."}, "notes": ["The gradients are for atoms at rest. Vzz is the tensor's principal value of largest size. A coupling is the size of eQVzz/h, for the isotope's tabulated quadrupole moment Q (Stone, IAEA, INDC(NDS)-0833, 2021)."], "caution": "Some of these results are doubtful; see the notes after them.", "structure": {"cell": {"a": 4.52, "c": 11.44}, "sites": [["Sr", "2a", 0, 0, 0], ["Mg", "4d", 0, 0.5, 0.25], ["Ge", "4e", 0, 0, 0.3869]], "relaxed_in": "r²SCAN", "starting_structure": "a calculated one from the Alexandria database"}, "values": {"sites": {"Sr": {"Vzz_1e21_V_per_m2": 1.97, "asymmetry": 0.0, "isotope": "87Sr", "quadrupole_coupling_size_MHz": 14.5, "highest_NQR_line_MHz": 2.42}, "Mg": {"Vzz_1e21_V_per_m2": -0.25, "asymmetry": 0.0, "Vzz_axis": "along c", "isotope": "25Mg", "quadrupole_coupling_size_MHz": 1.19, "highest_NQR_line_MHz": 0.356}, "Ge": {"Vzz_1e21_V_per_m2": 11.1, "asymmetry": 0.0, "isotope": "73Ge", "quadrupole_coupling_size_MHz": 52.8, "highest_NQR_line_MHz": 8.8}}}, "ground_state": {"method": "r²SCAN", "program": "dft", "energy_above_hull_meV_per_atom": 0, "magnetic_order": "none"}, "notes_on_the_results": {"notes": ["At Sr and Ge, a coarser mesh of k-points may change the gradient by up to a quarter, or by 0.04 × 10²¹ V/m² where it is small."]}, "run_times": {"this_property": ["r²SCAN single point with electric field gradients (5 atoms, 3,888 k-points): 9 s on 16 vCPUs (AMD EPYC).", "r²SCAN single point with electric field gradients (5 atoms, 1,600 k-points): 13 s on 4 vCPUs (AMD EPYC).", "Together these used 3.3 vCPU-minutes."]}}